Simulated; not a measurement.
{"subject": "Segregation of S in place of Si to the Σ9 (221)[1-10] symmetric tilt boundary of CoSi2 (fluorite)", "series": ["Guests in place of Si at the Σ9 (221)[1-10] symmetric tilt boundary of CoSi2 (fluorite), in which the guest changes", "S in place of Si at the grain boundaries of CoSi2 (fluorite), in which the boundary changes"], "method": "Plane-wave PAW r²SCAN, at a cutoff of 510 eV, with no spin–orbit coupling, zero-point energy or entropy. The periodic cell has 252 sites and one guest for every 1.27 nm² of the boundary, 11.3 Å from its images. Its size is fixed, and its second boundary, whose atoms are held, is 12.5 Å away. The learned potential PET-MAD proposed forms at the boundary from 55 starts. r²SCAN relaxed 6 of those forms, mostly the likeliest to be lowest. The perfect crystal, in a cell of 96 sites, was searched likewise. Throughout, the perfect crystal included, the guest replaces one Si atom. It may prefer another sort of site, which isn't compared here. A guest beside a vacancy wasn't tried, and a large one may lie lower there. Relaxations ran to 0.015 eV/Å, looser than the program's default, on 4 k-points with a Gaussian smearing of 0.25 eV. Each energy is a single point on 20 k-points, at a smearing of 0.15 eV, with a search for lower electronic states, extrapolated to no smearing. In those the program solves a few k-points and interpolates to the rest, which isn't its default, and the search's trials take a coarser mesh. The other cells' meshes are about as dense. The other methods are such single points on r²SCAN's lowest structures, scaled to their own volume of CoSi2: PBEsol (390 eV, lengths × 0.9993) and RPBE (390 eV, lengths × 1.0144). Neighbours are an element's atoms up to 1.25 times as far as its nearest. A segregation energy is a form's energy less that of the guest's lowest form in the perfect crystal, so a negative one means that the boundary binds it. Whether the guest would dissolve or precipitate isn't tested.", "known_errors": "In our tests on 6 cases in conducting compounds, twice the area moved the lowest segregation energy by 0.03 eV on average (3% of the mean size, and at most 0.05 eV), and the change in the work of separation by 0.02 eV on average (2% of the mean size, and at most 0.03 eV). Harder searches on other potentials found a form over 0.05 eV lower, in the bulk or at the boundary, in 1 of 20 random cases, and on the faces in 1 of 20. The wider cells were of NiAl, RuAl and TiN, the searches were in those, ZrN and TaN, and neither had a silicide or an antisite. ", "lab_check": "Too few measurements could be compared to pass or fail our segregation energies in conducting compounds. Against the only one, a loosely measured free energy in NiAl, r²SCAN bound the guest too strongly, by 438% of the measured size.", "clean_boundary": {"method": "r²SCAN", "crystal": "fluorite", "sigma": 9, "disorientation_deg": 38.94, "energy_J_m2": 0.974, "excess_volume_A": 0.09, "work_of_separation_J_m2": 2.75, "roomiest_hole_radius_A": 2.41, "roomiest_hole_radius_in_the_bulk_A": 2.3, "repeat_in_coincidence_cells": 1, "found_by": "A search of 718 trials on interatomic potentials, ranked by the learned PET-MAD, varied the grains' slide, the boundary's number of atoms and its repeat, at the crystal's composition. r²SCAN relaxed the lowest candidates, and this is the lowest of those that ended soundly, or the simplest that ties with it. Another form lies within 3% of its energy."}, "in_the_perfect_crystal": [{"form": "in place of Si", "r²SCAN": {"site_without_the_guest": {"neighbours": "4 Co at a mean 2.30 Å and 6 Si at a mean 2.66 Å", "Voronoi_volume_A3": 13.5}, "guest_to_neighbours_A": {"Co": [2.2, 2.2, 2.2, 2.2], "Si": [2.74, 2.74, 2.75, 2.75, 2.75, 2.76]}, "guest_Voronoi_volume_A3": 13.4, "largest_move_of_the_host_A": 0.11, "guest_Bader_charge_e": -0.65}}], "at_the_boundary": [{"form": "in place of Si, 0.2 Å from the plane", "such_places_per_nm2": 4.72, "r²SCAN": {"site_without_the_guest": {"neighbours": "3 Co at a mean 2.24 Å and 4 Si at a mean 2.53 Å", "Voronoi_volume_A3": 14.2}, "guest_to_neighbours_A": {"Co": [2.13, 2.18, 2.18], "Si": [2.23, 2.68, 2.68]}, "guest_Voronoi_volume_A3": 14.3, "largest_move_of_the_host_A": 0.18, "guest_Bader_charge_e": -0.91, "segregation_energy_eV": -0.81}}, {"form": "in place of Si, 2.0 Å from the plane", "such_places_per_nm2": 4.72, "r²SCAN": {"site_without_the_guest": {"neighbours": "3 Co at a mean 2.24 Å and 5 Si at a mean 2.55 Å", "Voronoi_volume_A3": 13.9}, "guest_to_neighbours_A": {"Co": [2.15, 2.19, 2.19], "Si": [2.24, 2.65, 2.7, 2.7]}, "guest_Voronoi_volume_A3": 14.1, "largest_move_of_the_host_A": 0.2, "guest_Bader_charge_e": -0.97, "segregation_energy_eV": -0.66}}, {"form": "in place of Si, 1.1 Å from the plane (the tightest site)", "such_places_per_nm2": 4.72, "r²SCAN": {"site_without_the_guest": {"neighbours": "4 Co at a mean 2.22 Å and 5 Si at a mean 2.61 Å", "Voronoi_volume_A3": 12.9}, "guest_to_neighbours_A": {"Co": [2.08, 2.13, 2.13, 2.16], "Si": [2.63, 2.65, 2.65, 2.82, 2.82]}, "guest_Voronoi_volume_A3": 12.7, "largest_move_of_the_host_A": 0.13, "guest_Bader_charge_e": -0.69, "segregation_energy_eV": -0.34}}, {"form": "in place of Si, 2.8 Å from the plane", "such_places_per_nm2": 4.72, "r²SCAN": {"site_without_the_guest": {"neighbours": "4 Co at a mean 2.27 Å and 6 Si at a mean 2.69 Å", "Voronoi_volume_A3": 13.5}, "guest_to_neighbours_A": {"Co": [2.13, 2.18, 2.18, 2.18], "Si": [2.7, 2.7, 2.7, 2.73, 2.98, 2.98]}, "guest_Voronoi_volume_A3": 13.3, "largest_move_of_the_host_A": 0.18, "guest_Bader_charge_e": -0.64, "segregation_energy_eV": -0.27}}, {"form": "in place of Si, 0.8 Å from the plane (the roomiest site)", "such_places_per_nm2": 4.72, "r²SCAN": {"site_without_the_guest": {"neighbours": "4 Co at a mean 2.36 Å and 6 Si at a mean 2.69 Å", "Voronoi_volume_A3": 14.7}, "guest_to_neighbours_A": {"Co": [2.21, 2.21, 2.3, 2.38], "Si": [2.64, 2.75, 2.77, 2.81, 2.88, 2.88, 3.27]}, "guest_Voronoi_volume_A3": 14.9, "largest_move_of_the_host_A": 0.14, "guest_Bader_charge_e": -0.62, "segregation_energy_eV": -0.02}}, {"form": "in place of Si, 2.7 Å from the plane", "such_places_per_nm2": 4.72, "r²SCAN": {"site_without_the_guest": {"neighbours": "4 Co at a mean 2.32 Å and 6 Si at a mean 2.62 Å", "Voronoi_volume_A3": 13.1}, "guest_to_neighbours_A": {"Co": [2.17, 2.22, 2.25, 2.25], "Si": [2.67, 2.68, 2.73, 2.73, 2.74, 2.75]}, "guest_Voronoi_volume_A3": 13.1, "largest_move_of_the_host_A": 0.13, "guest_Bader_charge_e": -0.67, "segregation_energy_eV": 0.09}}], "lowest_form": {"segregation_energy_eV": {"r²SCAN": -0.81, "PBEsol": -0.72, "RPBE": -0.75}, "agreement": "The methods agree on the sign. In r²SCAN, PBEsol and RPBE the boundary binds the guest. They span 0.09 eV, or 11% of the largest."}, "cohesion": {"method": "The cell is parted at the weakest cut that was found for the clean boundary (others may be as weak) by 13 Å of vacuum, with a dipole correction, and relaxed. The change in the work of separation is the guest's energy on the faces less that in its lowest form at the boundary (Rice and Wang's measure), so a positive one strengthens it and a negative one embrittles it. This is ideal brittle parting, with no plasticity, and it matters only as far as the guest gathers there. r²SCAN relaxed 3 of the potential's forms on the faces.", "lab_check": "Too few measurements could be compared to pass or fail our changes to cohesion in conducting compounds. r²SCAN had the right sign for 0 of 2 guests that mechanical tests find to strengthen NiAl's boundaries, or for 2 of 2 with the guest left where the cut finds it. No other compound was checked.", "with_the_guest_in_its_lowest_form_on_or_just_under_either_face": {"form": "in place of Si, 0.2 Å beyond the outermost plane of a face that ends in Co and Si", "r²SCAN": {"site_without_the_guest": {"neighbours": "3 Co at a mean 2.28 Å and 3 Si at a mean 2.57 Å"}, "guest_to_neighbours_A": {"Co": [2.18, 2.25, 2.25], "Si": [2.7, 2.71, 2.95]}, "largest_move_of_the_host_A": 0.18, "guest_Bader_charge_e": -0.63, "change_in_work_function_eV": -0.03, "segregation_energy_eV": -2.0}, "change_in_work_of_separation_eV_per_guest": {"r²SCAN": -1.2, "PBEsol": -1.09, "RPBE": -1.16}, "at_this_coverage": {"r²SCAN": {"J_m2": -0.15, "percent_of_the_clean_work": -5.5}}, "agreement": "The methods agree on the sign. In r²SCAN, PBEsol and RPBE it lowers the work of separation of the boundary. They span 0.11 eV, or 9% of the largest."}, "with_the_guest_left_where_that_cut_finds_it": "the same form"}, "structure": {"about": "The lowest form at the boundary, relaxed in r²SCAN, in Å, from the guest outwards. The boundary is normal to z.", "cell": [[11.276, 0.0, 0.0], [0.0, 11.276, 0.0], [0.0, 0.0, 24.979]], "atoms": "S 0.00 0.00 0.00; Co 0.00 -1.77 -1.19; Co 1.79 1.20 -0.35; Co -1.79 1.20 -0.35; Si 0.00 -0.45 2.18; Si -1.94 -0.60 -1.76; Si 1.94 -0.60 -1.76; Si 0.00 2.72 -0.60; Si 0.01 -3.04 0.99; Co -1.92 0.75 2.45; Co 1.92 0.75 2.45; Si -1.88 2.69 1.27; Si 1.89 2.69 1.27; Si 0.00 1.98 2.93; Si -1.87 -2.95 -0.90; Si 1.87 -2.95 -0.90; Si 0.00 -1.19 -3.45; Si 1.87 1.89 -2.51; Si -1.87 1.89 -2.51; Si -3.76 0.09 -0.04; Si 3.76 0.09 -0.04; Co 0.00 -2.39 3.21; Co 0.00 3.85 1.53; Co 0.00 3.15 -2.89; Co 1.88 0.04 -3.90; Co -1.88 0.04 -3.90; Co -3.76 -1.82 -1.20; Co 3.77 -1.82 -1.20; Si -1.88 -1.18 3.77; Si 1.88 -1.18 3.77; Si -3.75 -0.53 2.22; Si 3.75 -0.54 2.21; Si 0.00 -3.67 -2.54; Si 0.00 1.30 -4.31; Si 3.71 2.56 -0.61; Si -3.71 2.56 -0.61; Co -1.88 -4.34 0.77; Co 1.89 -4.34 0.77; Si -3.75 -2.97 0.99; Si 3.76 -2.97 0.99; Si -1.87 -3.68 2.91; Si 1.88 -3.68 2.91; Si -3.78 2.00 2.93; Si 3.78 2.00 2.93; Si 1.88 1.33 4.67; Si -1.89 1.33 4.67; Si 3.77 -1.21 -3.46; Si -3.77 -1.21 -3.46; Si 0.00 5.05 -1.82; Si 0.01 -5.50 0.41; Co -3.75 -2.45 3.28; Co 3.76 -2.45 3.28; Co -3.75 3.85 1.51; Co 3.76 3.85 1.51; Co 0.00 -3.11 -4.71; Co 1.88 -4.98 -1.94; Co -1.88 -4.98 -1.94; Co 3.74 3.13 -2.89; Co -3.75 3.13 -2.89; Co 0.00 2.58 5.10; Co -5.64 1.27 -0.39; Si -1.88 5.08 2.05; Si 1.88 5.08 2.05; Si 0.00 -1.83 5.51; Si 1.88 -1.85 -5.21; Si -1.89 -1.85 -5.21; Si 3.76 -3.71 -2.55; Si -3.77 -3.71 -2.55; Si 3.76 1.30 -4.31; Si 0.00 4.47 3.80; Si -3.76 1.30 -4.31; Si 1.88 4.41 -3.38; Si -1.88 4.41 -3.38; Si -5.64 -0.58 -1.70; Co -5.64 0.71 2.34; Co 1.88 -0.58 5.97; Co -1.88 -0.58 5.97; Si 0.00 -4.29 4.65; Si 1.87 -4.36 -4.24; Si -1.88 -4.36 -4.24; Si -5.63 2.70 1.24; Si -0.01 3.77 -5.15; Si 1.87 0.68 -6.09; Si -1.89 0.68 -6.09; Si -5.64 -2.96 -0.90; Si -0.01 0.68 6.41; Si 5.64 1.90 -2.54; Si 3.74 5.01 -1.79; Si -3.75 5.01 -1.79; Si -3.77 -5.48 0.43; Si 3.79 -5.48 0.42; Co 3.76 -3.12 -4.71; Co -3.77 -3.12 -4.71; Co -0.01 1.93 -6.54; Co 3.77 2.58 5.10; Co -3.77 2.58 5.10; Co 5.64 0.04 -3.89; Si -5.64 -1.18 3.76; Si 3.75 -1.84 5.54; Si -3.76 -1.84 5.54; Si -3.75 4.47 3.79; Si 3.76 4.47 3.79; Si 1.88 3.84 5.58; Si -1.89 3.84 5.58; Co -5.63 -4.30 0.80; Co -1.87 -5.56 4.24; Co 1.88 -5.56 4.24; Si -0.01 -2.45 -6.92; Si -5.64 -3.69 2.93; Si 3.76 -4.31 4.68; Si -3.76 -4.31 4.68; Si 3.75 3.77 -5.15; Si -3.76 3.77 -5.15; Si 5.64 1.32 4.63; Si 3.76 0.69 6.41; Si -3.77 0.69 6.41; Co 1.87 5.03 -5.57; Co -1.88 5.03 -5.57; Co 1.87 -1.19 -7.42; Co -1.89 -1.19 -7.42; Co 5.63 -5.01 -1.90; Co 3.75 1.93 -6.54; Co -3.77 1.93 -6.54; Co -0.01 -3.68 6.89; Si -0.01 -4.98 -6.03; Si -5.63 5.09 2.06; Si 1.87 3.19 -6.95; Si -1.89 3.19 -6.95; Si -0.01 0.06 -7.89; Si 5.63 -1.85 -5.21; Si 5.64 4.40 -3.36; Si 1.87 -2.43 7.32; Si -1.89 -2.43 7.32; Si -0.01 3.22 7.31; Co 5.63 -0.57 5.95; Si 3.75 -2.46 -6.92; Si -3.77 -2.46 -6.92; Si 5.63 -4.38 -4.22; Si 5.63 0.68 -6.08; Si 1.87 -4.94 6.44; Si -1.88 -4.94 6.45; Si 1.87 0.05 8.19; Si -1.89 0.05 8.19; Si 3.75 -4.99 -6.03; Co 3.75 -3.69 6.91; Si -3.77 -4.99 -6.03; Co -3.76 -3.69 6.91; Co -0.01 1.32 8.61; Si 3.75 0.06 -7.89; Si -3.77 0.06 -7.89; Si 5.63 3.84 5.59; Si 3.75 3.21 7.31; Si -3.77 3.21 7.31; Co -5.64 -5.57 4.25; Si -0.01 2.55 -8.72; Co 1.87 4.47 7.80; Co -1.89 4.47 7.80; Co -0.01 -4.34 -8.23; Co 5.63 5.03 -5.56; Co 5.63 -1.19 -7.42; Si 1.87 -3.11 -8.69; Si -1.89 -3.11 -8.69; Co 3.75 1.32 8.61; Co -3.77 1.32 8.61; Si 5.63 3.19 -6.94; Si 5.63 -2.42 7.32; Si 1.87 2.55 9.06; Si -0.01 -3.08 9.09; Si -1.89 2.55 9.06; Si 1.87 -5.60 -7.79; Si -1.89 -5.60 -7.79; Si 1.87 -0.62 -9.58; Si -1.89 -0.62 -9.58; Si 3.75 2.55 -8.72; Si -3.77 2.55 -8.72; Si 5.63 -4.94 6.45; Co 1.87 -1.82 9.57; Co -1.89 -1.82 9.57; Si 5.63 0.05 8.18; Si -0.01 -0.57 9.93; Si -0.01 -5.55 8.26; Co 3.75 -4.34 -8.23; Co -3.77 -4.34 -8.23; Co 1.87 3.81 -9.19; Co -1.89 3.81 -9.19; Co -0.01 0.68 -10.19; Si 3.75 -3.08 9.10; Si -3.77 -3.08 9.10; Co 5.63 4.47 7.81; Si 3.75 -0.57 9.93; Si -3.77 -0.57 9.93; Si 3.75 -5.56 8.27; Si -3.77 -5.56 8.27; Si 1.87 1.95 -10.31; Si -1.89 1.95 -10.31; Si 5.63 -3.11 -8.69; Si -0.01 5.06 -9.55; Co 3.75 0.68 -10.20; Co -3.77 0.68 -10.20; Si 5.63 2.55 9.07; Si -0.01 1.90 10.80; Si -0.01 -3.74 -10.42; Si 5.63 -5.60 -7.79; Si 5.63 -0.61 -9.59; Co 5.63 -1.82 9.57; Si -0.01 -1.35 -11.23; Si 1.87 5.03 9.97; Si -1.89 5.03 9.97; Co 1.87 -2.50 -10.95; Co -1.89 -2.50 -10.95; Co 5.63 3.81 -9.19; Si 3.75 5.06 -9.55; Si -3.77 5.06 -9.55; Si 1.87 -3.69 10.69; Si -1.89 -3.69 10.69; Si 3.75 1.90 10.80; Si -3.77 1.90 10.80; Co -0.01 -4.95 10.57; Si 3.75 -3.74 -10.42; Si -3.77 -3.74 -10.42; Co 1.87 3.14 11.33; Si 5.63 1.95 -10.31; Co -1.89 3.14 11.33; Si 3.75 -1.35 -11.23; Si -3.77 -1.35 -11.23; Si 1.87 -1.30 11.86; Co -0.01 0.03 12.08; Si -1.89 -1.30 11.86; Co 3.75 -4.95 10.58; Co -3.77 -4.95 10.58; Si -0.01 4.29 11.61; Si 1.87 4.34 -11.48; Si -1.89 4.34 -11.48; Si 5.63 5.03 9.97; Co 5.63 -2.50 -10.95; Si 5.63 -3.69 10.69; Si 1.87 1.20 12.44; Si -1.89 1.20 12.44; Co 3.75 0.03 12.08; Co -3.77 0.03 12.08; Si 3.75 4.29 11.61; Si -3.77 4.29 11.61; Co -0.01 -5.61 -11.70; Si 1.87 -4.43 -12.06; Si -1.89 -4.43 -12.06; Co 5.63 3.14 11.33; Si 5.63 -1.30 11.86; Si 5.63 4.34 -11.48; Co 3.75 -5.61 -11.70; Co -3.77 -5.61 -11.70; Si 5.63 1.20 12.44; Si 5.63 -4.43 -12.06"}, "run_times": ["relaxations with the learned potential PET-MAD, which propose the guest's sites, 3 runs (96 to 252 atoms): 55 to 439 s each on 16 vCPUs (AMD EPYC, Intel Xeon).", "r²SCAN relaxation, 2 runs (96 atoms): 67 to 70 s each on 8 vCPUs (AMD EPYC).", "r²SCAN single point, with a search for lower electronic states, in the DFT code, 2 runs (96 atoms): 477 to 478 s each on 8 vCPUs (AMD EPYC).", "PBEsol stresses of the perfect crystal, for its lattice, in the DFT code (3 atoms): 6 s on 16 vCPUs (AMD EPYC).", "PBEsol single point, with a search for lower electronic states, in the DFT code, 2 runs (96 atoms): 164 to 176 s each on 8 vCPUs (AMD EPYC).", "RPBE stresses of the perfect crystal, for its lattice, in the DFT code (3 atoms): 6 s on 16 vCPUs (AMD EPYC).", "RPBE single point, with a search for lower electronic states, in the DFT code, 2 runs (96 atoms): 163 to 199 s each on 8 vCPUs (AMD EPYC).", "r²SCAN relaxation, 13 runs (252 atoms): 11 to 25 s each on one H200.", "r²SCAN single point, with a search for lower electronic states, in the DFT code, 10 runs (252 atoms): 60 to 109 s each on one H200.", "PBEsol single point, with a search for lower electronic states, in the DFT code, 4 runs (252 atoms): 30 to 43 s each on one H200.", "RPBE single point, with a search for lower electronic states, in the DFT code, 4 runs (252 atoms): 30 to 48 s each on one H200.", "r²SCAN relaxation (252 atoms): 525 s on 16 vCPUs (AMD EPYC)."]}